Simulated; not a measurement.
{"formula": "Ru2P", "space_group": "Pnma", "property": "orbital make-up of the electronic states", "method": {"name": "r²SCAN, with Löwdin's projections of the states", "program": "our DFT code", "known_error": "In our tests on 61 crystals, our DFT code and VASP agreed within 0.05 eV on a centre and 1 point on a share nine times in ten, but another choice of orbitals often changes a share by 10 to 60% of itself, and typically moves a centre by 0.1 eV, or by 0.3 for an early metal's d and 0.7 for a metal's p."}, "notes": ["Our DFT code projects the states on free atoms' orbitals, made orthogonal by Löwdin's method, and our own script averages over energy, so counts and shares are approximate.", "A shell's centre is the mean energy of the middle 80% of its filled states, over all its element's atoms, and its marks are the means around their 10% and 90% points. Its count includes its share of the bonds, so a formally empty shell has one too.", "Energies are from the Fermi level, and states are counted down to −12 eV, or −17 for P 3p. A shell may have gaps between its marks, so its centre is a mean and needn't be a level. Weight in a distant band can pull a mark far out, and the centre too.", "Densities of states are of both spins, and are converged to about 5%, except beside narrow peaks and in dips. Those at the Fermi level are averaged over about 0.1 eV, so beside a steep edge they take in its tail.", "The rest of the states lies in shells that aren't named, such as most elements' outer s, or in no orbital, as between the atoms. Most metals' empty p shells aren't projected on, so their neighbours' counts and shares take in part of that weight."], "caution": "The crystal's structure or ground state is in some doubt; see the notes after the results.", "structure": {"cell": {"a": 5.842, "b": 3.86, "c": 6.992}, "sites": [["Ru", "4c", 0.0133, 0.25, 0.1503], ["Ru", "4c", 0.1387, 0.25, 0.5788], ["P", "4c", 0.2502, 0.25, 0.8891]], "relaxed_in": "r²SCAN", "starting_structure": "a measured one from the Crystallography Open Database"}, "values": {"filled_shells": {"Ru 4d": {"electrons_per_atom": 7.2, "centre_eV": -3.1, "lower_mark_eV": -6.3, "upper_mark_eV": -0.8}, "P 3p": {"electrons_per_atom": 3.3, "centre_eV": -5.91, "lower_mark_eV": -7.5, "upper_mark_eV": -2.7}}, "states_at_the_fermi_level_per_eV_per_atom": 0.67, "mean_states_per_eV_per_atom_in_ranges_from_the_fermi_level": {"−1.5 to 0 eV": 0.72, "−0.3 to 0 eV": 0.88, "0 to 0.3 eV": 0.79, "0 to 1.5 eV": 0.64}, "shares_at_the_fermi_level_percent": {"Ru 4d": 92, "P 3p": 4, "the rest": 4}, "states_at_the_fermi_level_per_eV_per_atom_of_its_element": {"Ru 4d": 0.93, "P 3p": 0.087}}, "ground_state": {"method": "r²SCAN", "program": "our DFT code", "energy_above_hull_meV_per_atom": 21, "magnetic_order": "none"}, "notes_on_the_results": {"notes": ["Within 1.5 eV of the Fermi level the density of states, per eV and atom and averaged over about 0.1 eV, is highest (1.35) at −1.40 eV. Within 1.5 eV of the Fermi level it is lowest (0.31) at +1.35 eV.", "The remaining notes are on the crystal's structure and ground state.", "Learned potentials relaxed some other structures of this formula and put them higher, and DFT didn't calculate them, so one may still be lower."]}, "run_times": {"this_property": ["Our DFT code, r²SCAN single point with density of states (12 atoms, 270 k-points, 1,870-point k-mesh for the density of states): 25 s on 16 vCPUs (AMD EPYC)."]}}